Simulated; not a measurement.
{"formula": "MgIrCuSn", "space_group": "F-43m", "property": "optical response and colour of a metal", "method": {"name": "r²SCAN", "program": "dft", "known_error": "In our tests on 21 metals, its reflectance near 633 nm missed the measured one by 4 percentage points in the median, but by 19 to 28 in copper, TiN and AuAl₂, and in an earlier test by 38 in VN."}, "notes": ["The spectrum is that of independent particles, without local fields or spin–orbit coupling. The free electrons' damping isn't calculated, but taken as 0.1 eV. The transitions between bands are smeared by 0.1 eV, and their lifetimes, which would smooth peaks and dips, are left out.", "A reflectance is a flat surface's at normal incidence, and the colour is that of its mirror reflection in daylight. They and ε are means over polarisations. The film is free-standing and has that mean ε, and the sunlight is AM1.5G. The sphere is far smaller than the wavelength, and a value for a range is a mean over photon energy. The dip is the lowest clear local minimum from 390 to 750 nm, and its place is only rough.", "r²SCAN puts the filled d bands of Cu too high, so any transitions from them begin too low, in a true metal by some tenths of an eV.", "The lowest plasmon is taken as the first energy at which ε₁ rises through zero with an ε₂ under 2, or under 5 if that zero is sharp. The strongest peak of energy loss can lie far higher. Over 8 eV ε₁ often grazes zero, so the plasmon can be many eV wide, and another zero could have counted. Its energy hasn't been tested against measurement."], "structure": {"cell": {"a": 6.326}, "sites": [["Mg", "4a", 0, 0, 0], ["Ir", "4c", 0.25, 0.25, 0.25], ["Cu", "4d", 0.75, 0.75, 0.75], ["Sn", "4b", 0.5, 0.5, 0.5]], "relaxed_in": "r²SCAN", "starting_structure": "a calculated one from the Open Quantum Materials Database"}, "values": {"unscreened_plasma_energy_of_free_electrons_eV": 6.8, "lowest_plasmon_eV": 17.41, "interband_onset_eV": null, "reflectance_percent": {"450 nm": 50, "550 nm": 38, "633 nm": 35, "650 nm": 38}, "permittivity_at_633_nm": {"ε1": 0.61, "ε2": 7.3}, "dip_in_reflectance": {"wavelength_nm": 600, "reflectance_percent": 34}, "interband_ε2": {"0.5 eV": 41, "0.75 eV": 33, "1 eV": 11, "1.25 eV": 6.8, "1.5 eV": 4.4, "2 eV": 7.0, "3 eV": 14, "5 eV": 8.3}, "colour_CIELAB": {"L*": 69, "a*": -1, "b*": -12, "C*": 12}, "sunlight_absorbed_by_an_opaque_piece_percent": 36, "daylight_through_a_10_nm_film_percent": 39, "absorption_of_a_small_sphere_in_water_um2_per_um3": {"400 to 700 nm": 18, "700 to 1350 nm": 8.4}, "mean_interband_ε2_from_800_to_2500_nm": 19}, "ground_state": {"method": "r²SCAN", "program": "dft", "energy_above_hull_meV_per_atom": 106, "magnetic_order": "none"}, "notes_on_the_results": {"notes": ["The mean ε₁ first rises through zero at 1.93 eV, but with an ε₂ of 7.2 that is too damped to count as a plasmon. The lowest zero that is sharp, or has little loss, is the plasmon at 17.41 eV.", "Up to 8 eV, the mean ε₂ of the transitions between bands has local peaks of 45 at 0.6 eV, 16 at 2.6 eV, 9.6 at 5.6 eV and 11 at 6.5 eV. It is already over 1 at 0.3 eV, the lowest energy that is looked at, so no onset is given. A clear window, in which it stays under 1 just above the plasmon, is looked for only where the plasmon lies under 5 eV.", "Between 0.5 and 5 eV, a small sphere of it in water absorbs with its most prominent peak at 1.75 eV, where its cross-section for each volume is 30 μm² per μm³ and ε is −3.8 + 6.2i. By 5 eV that cross-section has risen further, to 50. The sphere's plasmon needs ε₁ near −3.5 and a small ε₂."]}, "run_times": {"this_property": ["r²SCAN single point with independent-particle optics (4 atoms, 1,024 k-points, 56 bands, k·p interpolation between the k-points): 33 s on 4 vCPUs (Intel Xeon)."]}}